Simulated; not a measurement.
{"formula": "Fr2TlYbF6", "space_group": "Fm-3m", "property": "magnetic ground state among collinear orders", "method": {"name": "r²SCAN", "program": "dft", "known_error": "On compounds of Ce, Yb and the actinides in our tests, it told rightly whether a magnet has a net moment or is an antiferromagnet in 29 of 41, and gave moments to 30 of 43 that have no magnetic order."}, "notes": ["The moments are spins alone, and a site's is that within a sphere whose radius is about 0.4 of its atom's shortest bond.", "The values with spin–orbit coupling rest on a further run, with no atom moved and the spins started along c. All the others leave it out.", "Nearly all the compounds of Fr from which the hull is built are copies of like elements' compounds, so a missing competing phase is likelier than usual.", "r²SCAN binds trivalent Yb too weakly, by about 0.6 eV for each Yb atom beyond its usual error, and divalent YbCl₂ by 0.4, in our tests against measurement. It also puts Yb's filled 4f levels too high, which narrows the gap of a compound of divalent Yb or closes it.", "Beside the open 4f shell of trivalent Ce, Eu or Yb, the gap in r²SCAN usually opens at the 4f levels, and was 4 to 8 times too narrow in our tests on five oxides.", "With spin–orbit coupling a gap in r²SCAN is usually too narrow, so it needn't be nearer the real one than the gap without."], "caution": "Some of these results are doubtful; see the notes after them.", "structure": {"cell": {"a": 9.637}, "sites": [["Fr", "8c", 0.25, 0.25, 0.25], ["Tl", "4a", 0, 0, 0], ["Yb", "4b", 0.5, 0.5, 0.5], ["F", "24e", 0.2781, 0, 0]], "relaxed_in": "r²SCAN", "starting_structure": "a guess, made by putting other elements into another crystal's structure, with its cell estimated from like compounds, by learned potentials and a fit to DFT's volumes"}, "values": {"magnetic_order": "ferromagnetic", "kind_of_order_is_decided_in_this_method": false, "net_moment_μB_per_formula_unit": 1.0, "magnetisation_T": 0.052, "site_moments_μB": {"Yb": 0.96}, "with_spin_orbit": {"sizes_of_spin_moments_μB": {"Yb": 0.88}, "net_spin_moment_μB_per_formula_unit": 0.92}, "without_it_on_the_same_k_points": {"sizes_of_spin_moments_μB": {"Yb": 0.96}, "net_spin_moment_μB_per_formula_unit": 1.0}, "list_of_orders_from_another_structure_or_filling": [{"order": "spins opposed in half of the Yb–Yb pairs at 6.81 Å", "energy_meV_per_magnetic_atom": 0.0}, {"order": "parallel spins", "energy_meV_per_magnetic_atom": 0}, {"order": "spins opposed in 2/3 of the Yb–Yb pairs at 6.81 Å", "energy_meV_per_magnetic_atom": 0.7}]}, "ground_state": {"method": "r²SCAN", "program": "dft", "energy_above_hull_meV_per_atom": 0}, "notes_on_the_results": {"notes": ["By their coarse meshes of k-points, the list's energies can be several meV off.", "The runs in the list of orders had another structure, spin state or filling of the orbitals than the ground state, so their energies don't measure the coupling of its spins.", "The lowest orders that were compared lie within 1 meV per magnetic atom of each other, so in this method the crystal would order only below about 10 K, if at all, unless other pairs of spins couple more strongly.", "The magnetic order is undecided, since the lowest states are too close to rank with confidence. One of them has opposed spins and no net moment, and the values are for another.", "No state is clearly lower than this one, of those found from 12 collinear starts. The list's distances and energies, per Yb, are from rougher runs with fewer k-points, on one structure close to the final one. With the two compared states relaxed and with the full k-points, the best other state lies 0.1 meV per Yb lower. That is so slight that parallel spins are shown by convention. In the rougher runs, an opposed order at 0.0 meV per Yb has a gap in r²SCAN that is 0.08 eV wider than parallel spins'.", "Parallel spins gain 481 meV per Yb on leaving the crystal's symmetry, under which the electrons share a degenerate level's orbitals equally. That comes from filling some of those orbitals rather than others, together with the distortion, and mostly from the filling if the atoms hardly move.", "Spin–orbit coupling, which the search of orders leaves out, splits an f shell's levels by itself, so the real crystal may gain nothing by distorting.", "A distortion to a lower symmetry shifts atoms by up to 0.02 Å, which is averaged out in the structure that is given."]}}